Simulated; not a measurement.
{"formula": "CsV3O(PO4)(P2O7)2", "space_group": "Cm", "property": "orbital make-up of the electronic states", "method": {"name": "r²SCAN+U (U = 1 eV on V), with Löwdin's projections of the states", "program": "our DFT code", "known_error": "In our tests on eleven compounds of Cr to Ni, VASP's U, which acts on other orbitals than our DFT code's, gave the d states 1 to 9 points more of the valence edge, in one made the lowest empty state another band's, and moved the d states' centre up by up to 0.4 eV and the anion's p down by up to 0.6 in the five where those were compared, while another choice of orbitals often changes a share by 10 to 60% of itself."}, "notes": ["Our DFT code projects the states on free atoms' orbitals, made orthogonal by Löwdin's method, and our own script averages over energy, so counts and shares are approximate.", "A shell's centre is the mean energy of the middle 80% of its filled states, over all its element's atoms, and its marks are the means around their 10% and 90% points. Its count includes its share of the bonds, so a formally empty shell has one too.", "What a shell has below the lowest energy that is counted, as in the 2s bands of N, O and F, is left out, so its count can be short.", "Energies are from the valence-band top, and states are counted down to −12 eV, or −17 for Cs 5p. A shell may have gaps between its marks, so its centre is a mean and needn't be a level. Weight in a distant band can pull a mark far out, and the centre too.", "The U lowers the filled states of the shell that it acts on and raises the empty ones, so these figures depend on its size.", "The shares of the highest filled and the lowest empty state are means over any states that are degenerate with them. Those within 0.3 eV can differ, since a flatter band nearby can outweigh that state.", "The rest of the states lies in shells that aren't named, such as most elements' outer s, or in no orbital, as between the atoms. Most metals' empty p shells aren't projected on, so their neighbours' counts and shares take in part of that weight.", "The empty d shell of Cs isn't projected on, so the other atoms' shares take in part of that weight.", "These states are calculated without spin–orbit coupling, which would split Cs 5p.", "The remaining notes are on the crystal's structure and ground state.", "r²SCAN+U can choose the wrong magnetic order, or give one to a crystal that really has none.", "A U can give moments to a compound with one d electron that really has none, as it does the metal SrVO₃, and VO₂, whose ions really pair."], "caution": "The crystal's structure or ground state is in some doubt; see the notes after the results.", "values": {"filled_shells": {"Cs 5p": {"electrons_per_atom": 6.0, "centre_eV": -6.9, "lower_mark_eV": -7.2, "upper_mark_eV": -5.9}, "V 3d": {"electrons_per_atom": 2.9, "centre_eV": -3.88, "lower_mark_eV": -7.6, "upper_mark_eV": -0.2}, "P 3p": {"electrons_per_atom": 1.1, "centre_eV": -6.5, "lower_mark_eV": -9.4, "upper_mark_eV": -3.3}, "O 2p": {"electrons_per_atom": 5.0, "centre_eV": -4.18, "lower_mark_eV": -7.8, "upper_mark_eV": -1.8}}, "shares_within_0.3_eV_of_the_valence_band_top_percent": {"V 3d": 63, "O 2p": 34, "P 3p": 1, "the rest": 2}, "shares_within_0.3_eV_of_the_conduction_band_bottom_percent": {"V 3d": 78, "O 2p": 19, "P 3p": 1, "the rest": 2}, "shares_of_the_highest_filled_state_percent": {"V 3d": 59, "O 2p": 38, "P 3p": 1, "the rest": 2}, "shares_of_the_lowest_empty_state_percent": {"V 3d": 82, "O 2p": 13, "P 3p": 3, "the rest": 2}, "other_spins_edge_below_the_valence_band_top_eV": 1.28, "other_spins_edge_above_the_conduction_band_bottom_eV": 0.88, "top_and_bottom_have_opposite_spins": false}, "structure": {"cell": {"a": 9.317, "b": 14.003, "c": 6.266, "beta": 105.43}, "sites": [["Cs", "2a", -0.0017, 0, 0.0029], ["V", "2a", 0.3333, 0, 0.6806], ["V", "4b", 0.2282, 0.376, 0.346], ["P", "2a", 0.4269, 0, 0.2213], ["P", "4b", 0.0953, 0.1845, 0.524], ["P", "4b", 0.1336, 0.3544, 0.7978], ["O", "2a", 0.3216, 0, 0.3743], ["O", "2a", 0.3257, 0, 0.9823], ["O", "2a", 0.7722, 0, 0.3402], ["O", "4b", 0.0211, 0.4096, 0.2629], ["O", "4b", 0.095, 0.2449, 0.7407], ["O", "4b", 0.1721, 0.2434, 0.3825], ["O", "4b", 0.1758, 0.0939, 0.6164], ["O", "4b", 0.2209, 0.3568, 0.0379], ["O", "4b", 0.2366, 0.3883, 0.6611], ["O", "4b", 0.436, 0.337, 0.4035], ["O", "4b", 0.4842, 0.0961, 0.7484]], "relaxed_in": "r²SCAN+U (U = 1 eV on V)", "starting_structure": "a guess, made by putting other elements into another crystal's structure, and relaxing or resizing it with learned potentials"}, "ground_state": {"method": "r²SCAN+U", "program": "our DFT code", "energy_above_hull_meV_per_atom": 0, "magnetic_order": "ferromagnetic"}, "notes_on_the_results": {"notes": ["Cs 5p nowhere holds most of the states, so it has no band of its own.", "The remaining notes are on the crystal's structure and ground state.", "The electrons with a U may settle in several states, and this is the lowest that a search found in this cell."]}, "run_times": {"this_property": ["Our DFT code, r²SCAN+U single point with density of states (28 atoms, 80 k-points, 576-point k-mesh for the density of states, spin-polarised): 7.4 min on 16 vCPUs (Intel Xeon)."]}}